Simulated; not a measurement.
{"case": "Co in place of Ti at the interface of C54-TiSi₂(111) on Si(001)", "method": "The results below are calculated by density functional theory, and not measured. Each follows the name of its functional. The learned potential PET-MAD relaxed 259 starting structures. From its lowest and undistorted sites, r²SCAN in our DFT code (PAW, 500 eV, Gaussian smearing of 0.1 eV) relaxed 25 to 0.02 eV/Å on a shifted 3×2 k-mesh, and gave the listed sites' values on 6×4. The slab has a dipole correction. Its two ends are held, at the distance that PET-MAD's relaxation or else the clean cell gave, unless r²SCAN's stress across it was over 0.3 GPa and so reset that. HSE06, also in our DFT code, ran on the whole cell at r²SCAN's structures. Its value is its difference from r²SCAN on 3×2, added to r²SCAN's. Taking that on 2×1 instead moves the energies and shifts that are given by up to 0.04 eV. For 2 of HSE06's sites our DFT code warned that a state with a gap or unpaired electrons might lie lower, which wasn't pursued. Band edges are the bulk crystal's in the same functional, placed in the cell by the potential at its atoms. For the lower density, only each region's lowest site, and any undistorted rival of a distorted one, were relaxed again by r²SCAN in a wider cell, with spin where they had it and values on 3×3. The meshes leave a change of under about 0.03 eV between the densities unresolved. A site has spin only where a moment is given. Nothing has spin–orbit coupling.", "check_against_measurements": "This method failed its check against measurements: r²SCAN missed 14 segregation and partition energies at silicides and germanides by 0.46 eV (root mean square), against 0.28 eV for guessing zero, though nearly all of those rest on one study each and about half weren't at equilibrium. Its shifts at the lowest site missed 22 measured changes in the effective barrier, mostly at unknown densities of dopant, by 0.26 eV, against 0.29 eV for guessing no change, and had the right sign for only 11 of the 15 that were 0.1 eV or more. No measurement tested the segregation energy from the semiconductor's interior, which site is lowest, the barriers themselves, or any value in HSE06 or at the lower density.", "numerical_checks": "In 24 cases at contacts, r²SCAN single points in VASP came within 0.08 eV of our DFT code's for one segregation energy each and any shift, and a finer k-mesh moved those by up to 0.04 eV. A longer search found no lower site for that energy but for a form of Se in Si that only a dense sheet can take. A slab thinner by a fifth moved four dopants' energies at one contact by up to 0.07 eV from the semiconductor's interior and 0.13 eV from the metal's.", "limits": "This is one ordered interface at 0 K, with one dopant atom in each cell. It has no steps, dislocations, vacancies, clusters or second phases, which can dominate a real sample, and nothing tests whether so much of the dopant would dissolve.", "interface": "Calculated figures here are r²SCAN's, unless another method is named. C54-TiSi₂ (space group Fddd, with a = 8.23, b = 4.78 and c = 8.52 Å before straining) is laid with its (111) face on Si(001), and its [1 0 −1] direction along the semiconductor's [1 1 0]. The semiconductor has r²SCAN's own lattice, and the contact is strained to fit it, by −2.5% along that direction and +1.2% across it, with a shear strain of 1.3%. That leaves it under a mean compression of 1.7 GPa, which a relaxed film lacks. That stress raises a dopant's energy inside the contact by about 0.05 eV for each 5 Å³ that it adds, and does the opposite for one that shrinks the crystal. This orientation was picked because it fits a small cell, and needn't be the one in which a real film grows. The Si ends in a plane of 6 Si, with 2 bonds between those atoms. The next plane has 1 Si, and the one over it 4 Ti and 3 Si. At the interface, 1 Si lies off the contact's own sites, and is counted with it. The bonds from the semiconductor to the contact, up to 1.2 times the sum of the covalent radii, are 19 Si–Ti of 2.52 to 3.12 Å and 5 Si–Si of 2.36 to 2.57 Å. The slab has 30 Å of the semiconductor under 16 Å of the contact. The contact's far face is held on the strained crystal's sites, and is bare. Hydrogen closes every bond of the semiconductor's far face. The learned potential PET-MAD searched over where each crystal ends and how the two lie, with single atoms of Ti and Si added or removed, and r²SCAN relaxed 10 of its lowest structures. The lowest of those was taken. Short anneals with that potential then found no lower arrangement of the same atoms. The search may have missed a lower structure, and kept only abrupt ones, so any mixing or further reaction of the two crystals is left out. The structure wasn't compared with a measured one.", "definitions": "The segregation energy is that of the cell with Co on the lowest site found at the interface, less that with it on the lowest found in one side's interior, both in place of Ti. It is negative where the dopant prefers the interface, which reaches from about 4.0 Å under the boundary to 3.9 Å over it. The boundary is the height at which Si, below, meets C54-TiSi₂. The energies in sites count from that lowest site at the interface. Every cell is neutral and has one dopant, so in an interior too the dopants form a sheet. Its carriers can pass to the other side, 1 to 2 nm away, so that reference isn't a bulk crystal's at a set Fermi level. The shift is the doped cell's barrier for electrons less the clean cell's, from the electrostatic potential at the deep atoms of each side, so that it includes any band bending in the first 1 to 2 nm. The barrier for holes changes by as much the other way. A barrier lies between the Fermi level and a band edge of bulk Si, and is negative where the Fermi level is in that band. Co was also tried in place of Si or as an interstitial, with DFT only where the potential put that near the lowest. Sites that replace different atoms are compared at the chemical potentials that the crystals Si and TiSi₂ set.", "dopant_density_in_1e14_per_cm2": 1.12, "segregation_energy_eV": {"from the interior of C54-TiSi₂": {"r2SCAN": -1.46, "HSE06": -1.6}}, "electron_barrier_shift_eV": {"r2SCAN": 0.14, "HSE06": 0.16}, "lowest_site_at_the_interface": {"relaxed_in": "r2SCAN", "place": "the second atomic layer of C54-TiSi₂", "sort": "in place of Ti", "height_over_the_boundary_A": 1.4, "neighbours": "6 Si at 2.21 to 2.48 Å and 2 Ti at 2.92 to 3.03 Å", "replaces_atom": 181, "moved_off_that_site_A": 0.7}, "barriers_eV": {"r2SCAN": {"clean": {"for electrons": 0.34, "for holes": 0.44}, "doped": {"for electrons": 0.48, "for holes": 0.3}}, "HSE06": {"clean": {"for electrons": 0.49, "for holes": 0.66}, "doped": {"for electrons": 0.65, "for holes": 0.5}}}, "at_a_lower_density_in_r2SCAN": {"dopant_density_in_1e14_per_cm2": 0.56, "segregation_energy_eV": {"from the interior of C54-TiSi₂": -1.51}, "electron_barrier_shift_eV": 0.07, "neighbours_at_the_interface": "6 Si at 2.21 to 2.49 Å and 2 Ti at 2.91 to 3.05 Å"}, "over_all_sorts_of_site_in_r2SCAN": {"lowest_sort": {"at the interface": "in place of Ti", "inside Si": "as an interstitial", "inside C54-TiSi₂": "in place of Ti"}, "segregation_energy_eV": {"from the interior of Si": -2.48, "from the interior of C54-TiSi₂": -1.46}, "electron_barrier_shift_eV": 0.14}, "sites": [{"relaxed_in": "r2SCAN", "place": "the interior of Si", "sort": "as an interstitial", "height_over_the_boundary_A": -14.8, "neighbours": "6 Si at 2.32 to 2.33 Å", "moment_muB": {"r2SCAN": 1.0}, "counts_as_the_interface": false, "energy_eV": {"r2SCAN": 2.58}}, {"relaxed_in": "r2SCAN", "place": "the interior of Si", "sort": "as an interstitial", "height_over_the_boundary_A": -14.2, "neighbours": "10 Si at 2.39 to 2.73 Å", "moment_muB": {"r2SCAN": 1.1}, "counts_as_the_interface": false, "energy_eV": {"r2SCAN": 2.48}, "raises_the_upper_ends_levels_against_the_lowers_by_eV": {"r2SCAN": 0.26}}, {"relaxed_in": "r2SCAN", "place": "the first atomic layer of Si", "sort": "in place of Si", "height_over_the_boundary_A": -0.2, "neighbours": "5 Si at 2.26 to 2.44 Å and 4 Ti at 2.55 to 3.25 Å", "replaces_atom": 134, "largest_move_of_another_atom_A": 0.6, "counts_as_the_interface": true, "energy_eV": {"r2SCAN": 0.02}, "electron_barrier_shift_eV": {"r2SCAN": 0.2}}, {"relaxed_in": "r2SCAN", "place": "the second atomic layer of C54-TiSi₂", "sort": "in place of Ti", "height_over_the_boundary_A": 1.4, "neighbours": "6 Si at 2.21 to 2.48 Å and 2 Ti at 2.92 to 3.03 Å", "replaces_atom": 181, "moved_off_that_site_A": 0.7, "counts_as_the_interface": true, "energy_eV": {"r2SCAN": 0.0, "HSE06": 0.0}, "electron_barrier_shift_eV": {"r2SCAN": 0.14, "HSE06": 0.16}}, {"relaxed_in": "r2SCAN", "place": "the second atomic layer of C54-TiSi₂", "sort": "in place of Ti", "height_over_the_boundary_A": 1.4, "neighbours": "7 Si at 2.20 to 2.77 Å and 3 Ti at 2.92 to 3.17 Å", "replaces_atom": 171, "moved_off_that_site_A": 0.6, "largest_move_of_another_atom_A": 0.8, "counts_as_the_interface": true, "energy_eV": {"r2SCAN": 0.55}, "electron_barrier_shift_eV": {"r2SCAN": 0.03}}, {"relaxed_in": "r2SCAN", "place": "the third atomic layer of C54-TiSi₂", "sort": "in place of Ti", "height_over_the_boundary_A": 2.1, "neighbours": "9 Si at 2.33 to 2.77 Å and 4 Ti at 3.02 to 3.36 Å", "replaces_atom": 182, "counts_as_the_interface": true, "energy_eV": {"r2SCAN": 0.76}, "electron_barrier_shift_eV": {"r2SCAN": 0.03}}, {"relaxed_in": "r2SCAN", "place": "the third atomic layer of C54-TiSi₂", "sort": "in place of Ti", "height_over_the_boundary_A": 2.2, "neighbours": "8 Si at 2.28 to 2.94 Å and 3 Ti at 2.89 to 3.09 Å", "replaces_atom": 162, "moved_off_that_site_A": 0.5, "largest_move_of_another_atom_A": 0.9, "counts_as_the_interface": true, "energy_eV": {"r2SCAN": 0.48}, "electron_barrier_shift_eV": {"r2SCAN": 0.05}}, {"relaxed_in": "r2SCAN", "place": "the interior of C54-TiSi₂", "sort": "in place of Ti", "height_over_the_boundary_A": 8.4, "neighbours": "10 Si at 2.42 to 2.88 Å and 4 Ti at 3.08 to 3.29 Å", "replaces_atom": 208, "moment_muB": {"r2SCAN": 0.3}, "counts_as_the_interface": false, "energy_eV": {"r2SCAN": 1.53}}, {"relaxed_in": "r2SCAN", "place": "the interior of C54-TiSi₂", "sort": "in place of Ti", "height_over_the_boundary_A": 9.3, "neighbours": "10 Si at 2.43 to 2.84 Å and 4 Ti at 3.06 to 3.30 Å", "replaces_atom": 241, "counts_as_the_interface": false, "energy_eV": {"r2SCAN": 1.46, "HSE06": 1.6}}], "change_in_an_electrons_potential_energy": {"about": "In r²SCAN, with the dopant on that lowest site: the median over the other atoms in slices of 4 Å, against the deep atoms of Si.", "height_over_the_boundary_A": [-30, -26, -22, -18, -14, -10, -6, -2, 2, 6, 10, 14], "eV": [0.0, 0.0, 0.0, 0.0, 0.0, 0.0, 0.0, -0.01, -0.13, -0.14, -0.14, -0.14]}, "structures": {"about": "Cartesian positions in Å, both relaxed in r²SCAN. The doped one has the lowest site at the interface, and began from PET-MAD's relaxed structure. Atoms count from 1.", "cell": [[7.6993, 0.0, 0.0], [0.0, 11.5489, 0.0], [0.0, 0.0, 60.6625]], "boundary_z": 38.3, "held_atoms": [1, 2, 9, 10, 17, 18, 25, 26, 33, 34, 41, 42, 49, 50, 51, 52, 53, 54, 55, 56, 57, 58, 59, 60, 203, 204, 205, 206, 219, 220, 221, 222, 235, 236, 237, 238, 251, 252, 253, 254], "clean": ["Si 1.613 9.619 7.873", "Si 1.961 11.544 9.159", "Si 3.881 7.694 10.517", "Si 3.844 9.618 11.877", "Si 5.769 5.768 13.237", "Si 5.772 7.693 14.598", "Si 7.697 3.843 15.958", "Si 7.697 5.767 17.319", "Si 1.613 1.920 7.873", "Si 1.961 3.844 9.159", "Si 3.881 11.543 10.518", "Si 3.844 1.919 11.877", "Si 5.769 9.618 13.237", "Si 5.772 11.542 14.598", "Si 7.697 7.692 15.958", "Si 7.697 9.617 17.319", "Si 1.613 5.769 7.873", "Si 1.961 7.694 9.159", "Si 3.881 3.844 10.517", "Si 3.844 5.769 11.877", "Si 5.769 1.918 13.237", "Si 5.772 3.843 14.597", "Si 7.697 11.542 15.958", "Si 7.697 1.918 17.319", "Si 5.462 9.619 7.874", "Si 5.810 11.544 9.159", "Si 0.032 7.694 10.517", "Si 7.694 9.618 11.877", "Si 1.920 5.768 13.237", "Si 1.922 7.693 14.597", "Si 3.847 3.843 15.957", "Si 3.847 5.767 17.319", "Si 5.462 1.920 7.873", "Si 5.811 3.844 9.159", "Si 0.032 11.543 10.517", "Si 7.694 1.919 11.877", "Si 1.920 9.618 13.237", "Si 1.922 11.542 14.597", "Si 3.847 7.692 15.958", "Si 3.847 9.617 17.319", "Si 5.462 5.769 7.874", "Si 5.810 7.694 9.159", "Si 0.032 3.844 10.517", "Si 7.694 5.769 11.877", "Si 1.920 1.918 13.237", "Si 1.922 3.843 14.597", "Si 3.847 11.542 15.958", "Si 3.847 1.918 17.318", "H 0.140 9.620 7.670", "H 2.180 9.618 6.500", "H 0.139 1.919 7.671", "H 2.179 1.920 6.500", "H 0.139 5.769 7.670", "H 2.180 5.769 6.500", "H 6.028 9.619 6.500", "H 3.989 9.619 7.672", "H 3.989 1.919 7.672", "H 6.028 1.919 6.500", "H 6.028 5.769 6.500", "H 3.989 5.769 7.673", "Si 1.922 1.918 18.679", "Si 1.922 3.842 20.042", "Si 3.847 11.541 21.400", "Si 3.848 1.915 22.763", "Si 5.773 9.617 24.120", "Si 5.771 11.537 25.488", "Si 7.699 7.697 26.848", "Si 7.698 9.619 28.219", "Si 1.932 5.773 29.555", "Si 1.918 7.683 30.941", "Si 3.842 3.825 32.275", "Si 1.922 5.766 18.680", "Si 1.922 7.691 20.041", "Si 3.847 3.842 21.404", "Si 3.848 5.766 22.766", "Si 5.772 1.914 24.126", "Si 5.774 3.837 25.489", "Si 7.696 11.537 26.847", "Si 0.001 1.908 28.211", "Si 1.924 9.614 29.587", "Si 1.938 11.531 30.966", "Si 3.855 7.686 32.285", "Si 1.922 9.616 18.680", "Si 1.923 11.542 20.039", "Si 3.847 7.690 21.402", "Si 3.847 9.617 22.761", "Si 5.773 5.765 24.128", "Si 5.775 7.696 25.483", "Si 0.002 3.836 26.849", "Si 0.001 5.767 28.201", "Si 1.923 1.901 29.579", "Si 1.928 3.847 30.904", "Si 3.872 0.005 32.345", "Si 5.771 1.918 18.679", "Si 5.771 3.842 20.041", "Si 7.696 11.542 21.398", "Si 7.696 1.914 22.763", "Si 1.921 9.619 24.119", "Si 1.923 11.538 25.488", "Si 3.843 7.698 26.831", "Si 3.843 9.607 28.213", "Si 5.761 5.772 29.539", "Si 5.775 7.672 30.925", "Si 7.695 3.896 32.238", "Si 5.772 5.767 18.680", "Si 5.772 7.691 20.041", "Si 7.696 3.840 21.403", "Si 7.696 5.765 22.763", "Si 1.922 1.913 24.123", "Si 1.921 3.838 25.482", "Si 3.847 11.536 26.853", "Si 3.846 1.913 28.212", "Si 5.768 9.608 29.574", "Si 5.761 11.537 30.927", "Si 7.689 7.646 32.308", "Si 5.771 9.616 18.679", "Si 5.771 11.542 20.038", "Si 7.696 7.691 21.402", "Si 7.696 9.619 22.759", "Si 1.921 5.765 24.123", "Si 1.918 7.695 25.477", "Si 3.844 3.836 26.844", "Si 3.842 5.775 28.182", "Si 5.775 1.917 29.570", "Si 5.760 3.863 30.905", "Si 7.678 11.518 32.282", "Si 3.830 5.750 33.620", "Si 5.869 1.981 35.017", "Si 5.734 3.862 36.501", "Si 0.124 11.241 37.838", "Si 3.899 9.591 33.672", "Si 5.705 5.711 35.012", "Si 5.696 7.583 36.441", "Si 7.649 4.513 37.838", "Si 3.860 1.950 33.712", "Si 5.806 9.567 35.093", "Si 5.909 0.021 36.325", "Si 0.091 7.155 37.721", "Si 0.005 5.739 33.724", "Si 1.812 1.990 34.929", "Si 1.864 3.818 36.444", "Si 3.823 0.622 37.142", "Si 7.676 9.575 33.644", "Si 1.980 5.737 35.074", "Si 1.965 7.712 36.377", "Si 3.824 2.926 37.617", "Si 7.666 1.963 33.528", "Si 1.930 9.582 34.946", "Si 1.792 0.007 36.178", "Si 3.771 7.650 37.939", "Ti 1.725 3.331 39.183", "Ti 4.665 9.131 40.071", "Si 3.154 7.198 40.528", "Si 3.262 5.378 38.974", "Si 2.482 4.306 41.379", "Ti 2.464 0.499 42.938", "Ti 5.565 6.344 43.834", "Si 4.046 4.374 44.209", "Si 4.740 5.311 41.680", "Si 3.982 2.467 42.602", "Ti 5.539 0.287 39.170", "Ti 0.909 6.141 40.026", "Si 6.990 4.340 40.477", "Si 7.066 2.334 39.066", "Si 6.293 1.379 41.383", "Ti 6.310 9.157 42.975", "Ti 1.717 3.456 43.843", "Si 0.180 1.515 44.238", "Si 0.859 2.430 41.706", "Si 0.127 11.156 42.688", "Ti 1.539 9.011 39.182", "Ti 4.736 3.364 40.068", "Si 3.208 1.419 40.447", "Si 3.116 11.001 39.068", "Si 2.390 10.050 41.391", "Ti 2.454 6.279 42.959", "Ti 5.562 0.557 43.862", "Si 4.027 10.153 44.234", "Si 4.690 11.066 41.708", "Si 3.981 8.251 42.633", "Ti 5.570 6.324 39.160", "Ti 0.888 0.459 40.163", "Si 7.080 10.033 40.670", "Si 6.706 9.175 38.554", "Si 6.286 7.250 41.322", "Ti 6.304 3.389 42.945", "Ti 1.711 9.206 43.854", "Si 0.184 7.255 44.225", "Si 0.868 8.129 41.669", "Si 0.132 5.358 42.611", "Si 3.283 1.521 45.115", "Ti 3.290 9.270 46.703", "Ti 6.403 3.544 47.595", "Si 4.872 1.588 47.964", "Si 5.558 2.528 45.438", "Si 4.819 11.232 46.355", "Si 4.126 10.286 48.872", "Ti 4.119 6.479 50.450", "Ti 7.243 0.750 51.350", "Si 5.714 10.343 51.711", "Si 6.411 11.287 49.181", "Si 5.654 8.439 50.104", "Si 4.971 7.536 52.580", "Ti 4.974 3.731 54.163", "Si 7.246 8.537 52.907", "Si 6.501 5.692 53.809", "Si 7.137 10.178 45.141", "Ti 7.141 6.381 46.703", "Ti 2.553 0.657 47.596", "Si 1.024 10.248 47.968", "Si 1.709 11.179 45.443", "Si 0.969 8.343 46.348", "Si 0.275 7.399 48.870", "Ti 0.271 3.592 50.449", "Ti 3.393 9.412 51.350", "Si 1.865 7.455 51.710", "Si 2.560 8.399 49.181", "Si 1.805 5.549 50.106", "Si 1.121 4.649 52.580", "Ti 1.124 0.843 54.163", "Si 3.396 5.649 52.907", "Si 2.651 2.805 53.809", "Si 3.284 7.298 45.125", "Ti 3.294 3.498 46.695", "Ti 6.403 9.315 47.602", "Si 4.873 7.357 47.967", "Si 5.558 8.289 45.449", "Si 4.818 5.463 46.340", "Si 4.127 4.511 48.867", "Ti 4.120 0.705 50.452", "Ti 7.243 6.523 51.352", "Si 5.715 4.566 51.711", "Si 6.410 5.513 49.181", "Si 5.655 2.664 50.102", "Si 4.971 1.762 52.580", "Ti 4.974 9.505 54.163", "Si 7.246 2.762 52.907", "Si 6.501 11.466 53.809", "Si 7.133 4.417 45.113", "Ti 7.140 0.613 46.700", "Ti 2.555 6.428 47.599", "Si 1.020 4.477 47.970", "Si 1.712 5.407 45.443", "Si 0.973 2.573 46.355", "Si 0.277 1.624 48.869", "Ti 0.271 9.368 50.449", "Ti 3.395 3.637 51.348", "Si 1.866 1.680 51.710", "Si 2.560 2.625 49.179", "Si 1.805 11.325 50.103", "Si 1.121 10.423 52.580", "Ti 1.124 6.618 54.163", "Si 3.396 11.424 52.907", "Si 2.651 8.579 53.809"], "doped": ["Si 1.613 9.619 7.800", "Si 1.961 11.544 9.085", "Si 3.883 7.697 10.448", "Si 3.853 9.623 11.810", "Si 5.780 5.775 13.172", "Si 5.787 7.701 14.535", "Si 7.714 3.854 15.899", "Si 7.719 5.779 17.263", "Si 1.613 1.920 7.800", "Si 1.961 3.844 9.085", "Si 3.883 11.547 10.448", "Si 3.853 1.923 11.810", "Si 5.780 9.625 13.172", "Si 5.787 11.551 14.535", "Si 7.714 7.703 15.899", "Si 7.719 9.629 17.262", "Si 1.613 5.769 7.800", "Si 1.961 7.694 9.085", "Si 3.883 3.847 10.447", "Si 3.853 5.773 11.809", "Si 5.780 1.926 13.172", "Si 5.787 3.852 14.535", "Si 7.714 11.553 15.899", "Si 7.719 1.930 17.262", "Si 5.462 9.619 7.800", "Si 5.810 11.544 9.086", "Si 0.034 7.697 10.447", "Si 7.703 9.623 11.809", "Si 1.930 5.775 13.172", "Si 1.938 7.701 14.536", "Si 3.864 3.854 15.898", "Si 3.869 5.779 17.263", "Si 5.462 1.920 7.800", "Si 5.811 3.844 9.086", "Si 0.034 11.547 10.447", "Si 7.703 1.923 11.810", "Si 1.930 9.625 13.172", "Si 1.938 11.551 14.536", "Si 3.864 7.703 15.899", "Si 3.869 9.629 17.262", "Si 5.462 5.769 7.801", "Si 5.810 7.694 9.086", "Si 0.034 3.847 10.447", "Si 7.703 5.773 11.809", "Si 1.930 1.926 13.173", "Si 1.937 3.852 14.535", "Si 3.864 11.553 15.899", "Si 3.869 1.930 17.261", "H 0.140 9.620 7.597", "H 2.180 9.619 6.427", "H 0.139 1.919 7.598", "H 2.179 1.920 6.427", "H 0.139 5.769 7.597", "H 2.180 5.769 6.427", "H 6.028 9.619 6.427", "H 3.989 9.619 7.599", "H 3.989 1.920 7.598", "H 6.028 1.920 6.427", "H 6.028 5.769 6.427", "H 3.989 5.769 7.599", "Si 1.947 1.933 18.625", "Si 1.952 3.857 19.990", "Si 3.878 11.560 21.351", "Si 3.883 1.935 22.717", "Si 5.811 9.640 24.077", "Si 5.814 11.561 25.446", "Si 7.742 7.722 26.809", "Si 7.746 9.645 28.182", "Si 1.981 5.803 29.517", "Si 1.972 7.711 30.904", "Si 3.890 3.869 32.253", "Si 1.946 5.781 18.626", "Si 1.952 7.707 19.990", "Si 3.878 3.860 21.355", "Si 3.884 5.786 22.718", "Si 5.810 1.936 24.081", "Si 5.817 3.862 25.444", "Si 7.739 11.564 26.810", "Si 0.049 1.939 28.174", "Si 1.974 9.643 29.549", "Si 1.997 11.570 30.916", "Si 3.906 7.715 32.252", "Si 1.946 9.631 18.626", "Si 1.952 11.558 19.988", "Si 3.878 7.710 21.354", "Si 3.883 9.637 22.715", "Si 5.811 5.788 24.082", "Si 5.818 7.719 25.440", "Si 0.045 3.863 26.807", "Si 0.048 5.793 28.163", "Si 1.976 1.939 29.536", "Si 1.982 3.880 30.871", "Si 3.923 0.042 32.301", "Si 5.795 1.933 18.625", "Si 5.801 3.857 19.990", "Si 7.727 11.561 21.350", "Si 7.733 1.934 22.717", "Si 1.959 9.642 24.078", "Si 1.966 11.563 25.450", "Si 3.889 7.723 26.793", "Si 3.894 9.632 28.177", "Si 5.813 5.800 29.509", "Si 5.833 7.699 30.900", "Si 7.757 3.933 32.217", "Si 5.796 5.782 18.627", "Si 5.801 7.708 19.990", "Si 7.727 3.859 21.354", "Si 7.733 5.785 22.716", "Si 1.960 1.935 24.081", "Si 1.966 3.861 25.442", "Si 3.894 11.563 26.816", "Si 3.903 1.942 28.178", "Si 5.819 9.634 29.544", "Si 5.825 11.562 30.903", "Si 7.752 7.677 32.284", "Si 5.796 9.631 18.625", "Si 5.801 11.558 19.987", "Si 7.728 7.710 21.353", "Si 7.733 9.639 22.713", "Si 1.959 5.788 24.080", "Si 1.961 7.718 25.437", "Si 3.893 3.863 26.805", "Si 3.893 5.801 28.147", "Si 5.831 1.947 29.546", "Si 5.815 3.897 30.885", "Si 7.756 11.545 32.252", "Si 3.877 5.792 33.610", "Si 5.911 2.029 34.980", "Si 5.773 3.901 36.463", "Si 0.123 11.265 37.771", "Si 3.957 9.632 33.621", "Si 5.772 5.750 34.976", "Si 5.833 7.656 36.357", "Si 7.680 4.579 37.777", "Si 3.905 1.983 33.676", "Si 5.881 9.611 35.002", "Si 5.923 0.059 36.266", "Si 0.122 7.166 37.670", "Si 0.081 5.775 33.711", "Si 1.857 2.011 34.899", "Si 1.902 3.838 36.419", "Si 3.848 0.645 37.143", "Si 7.788 9.608 33.622", "Si 2.044 5.796 35.097", "Si 2.129 7.732 36.488", "Si 3.864 2.969 37.603", "Si 7.716 1.992 33.495", "Si 2.035 9.566 34.965", "Si 1.833 0.023 36.142", "Si 4.124 7.616 37.996", "Ti 1.732 3.352 39.147", "Ti 4.672 9.128 40.065", "Si 3.174 7.168 40.549", "Si 3.288 5.350 38.953", "Si 2.440 4.304 41.367", "Ti 2.438 0.493 42.928", "Ti 5.551 6.335 43.840", "Si 4.020 4.364 44.221", "Si 4.667 5.294 41.729", "Si 3.953 2.458 42.606", "Ti 5.555 0.321 39.154", "Ti 0.910 6.144 39.992", "Si 6.858 4.471 40.429", "Si 7.037 2.406 39.082", "Si 6.271 1.388 41.370", "Ti 6.305 9.145 42.955", "Ti 1.687 3.453 43.830", "Si 0.166 1.501 44.224", "Si 0.842 2.418 41.688", "Si 0.103 11.150 42.654", "Ti 1.592 8.949 39.141", "Ti 4.712 3.336 40.111", "Si 3.173 1.411 40.428", "Si 3.122 10.997 39.057", "Si 2.393 10.036 41.368", "Ti 2.428 6.270 42.966", "Ti 5.542 0.554 43.851", "Si 4.010 10.152 44.220", "Si 4.686 11.060 41.689", "Si 3.971 8.235 42.627", "Co 5.218 6.176 39.671", "Ti 0.857 0.454 40.127", "Si 7.071 10.002 40.633", "Si 6.718 9.218 38.460", "Si 6.277 7.227 41.301", "Ti 6.277 3.388 42.935", "Ti 1.694 9.203 43.834", "Si 0.174 7.245 44.214", "Si 0.857 8.110 41.642", "Si 0.112 5.359 42.578", "Si 3.264 1.519 45.107", "Ti 3.283 9.268 46.698", "Ti 6.392 3.540 47.592", "Si 4.860 1.585 47.960", "Si 5.538 2.523 45.433", "Si 4.806 11.232 46.345", "Si 4.118 10.284 48.867", "Ti 4.114 6.478 50.449", "Ti 7.238 0.750 51.347", "Si 5.712 10.340 51.710", "Si 6.403 11.284 49.178", "Si 5.648 8.437 50.100", "Si 4.971 7.536 52.580", "Ti 4.974 3.731 54.163", "Si 7.246 8.537 52.907", "Si 6.501 5.692 53.809", "Si 7.121 10.177 45.125", "Ti 7.128 6.379 46.698", "Ti 2.541 0.654 47.590", "Si 1.015 10.245 47.962", "Si 1.694 11.178 45.429", "Si 0.961 8.339 46.338", "Si 0.266 7.400 48.864", "Ti 0.265 3.590 50.448", "Ti 3.390 9.410 51.348", "Si 1.862 7.453 51.709", "Si 2.552 8.397 49.178", "Si 1.799 5.548 50.103", "Si 1.121 4.649 52.580", "Ti 1.124 0.843 54.163", "Si 3.396 5.649 52.907", "Si 2.651 2.805 53.809", "Si 3.271 7.298 45.117", "Ti 3.279 3.496 46.694", "Ti 6.393 9.314 47.593", "Si 4.863 7.356 47.963", "Si 5.545 8.287 45.443", "Si 4.807 5.457 46.337", "Si 4.118 4.508 48.865", "Ti 4.116 0.703 50.450", "Ti 7.239 6.524 51.349", "Si 5.713 4.565 51.712", "Si 6.404 5.510 49.179", "Si 5.648 2.664 50.099", "Si 4.971 1.762 52.580", "Ti 4.974 9.505 54.163", "Si 7.246 2.762 52.907", "Si 6.501 11.466 53.809", "Si 7.113 4.411 45.106", "Ti 7.129 0.611 46.692", "Ti 2.543 6.425 47.594", "Si 1.011 4.472 47.966", "Si 1.697 5.405 45.434", "Si 0.957 2.575 46.344", "Si 0.267 1.623 48.862", "Ti 0.266 9.366 50.447", "Ti 3.390 3.636 51.347", "Si 1.862 1.678 51.709", "Si 2.553 2.620 49.178", "Si 1.799 11.325 50.101", "Si 1.121 10.423 52.580", "Ti 1.124 6.618 54.163", "Si 3.396 11.424 52.907", "Si 2.651 8.579 53.809"]}, "run_times": ["r²SCAN relaxation in our DFT code, 5 runs (254 atoms): 428 to 757 s each on 16 vCPUs (AMD EPYC).", "search of the dopant's sites with the learned potential PET-MAD (254 atoms): 1,463 s on 16 vCPUs (AMD EPYC).", "r²SCAN relaxation in our DFT code, 29 runs (254 to 508 atoms): 549 to 1,449 s each on 32 vCPUs (AMD EPYC).", "r²SCAN single point in our DFT code, 9 runs (2 to 254 atoms): 3 to 870 s each on 16 vCPUs (AMD EPYC).", "r²SCAN single point in our DFT code, 10 runs (254 to 508 atoms): 419 to 772 s each on 32 vCPUs (AMD EPYC).", "run in our DFT code that needed a larger machine, 3 runs (254 to 255 atoms): 898 to 1,132 s each on 60 vCPUs (Intel Xeon).", "r²SCAN single point in our DFT code, 3 runs (254 to 255 atoms): 607 to 1,702 s each on 60 vCPUs (Intel Xeon).", "HSE06 single point in our DFT code, 6 runs (254 atoms): 153 to 522 s each on 32 vCPUs (AMD EPYC).", "r²SCAN band edges of a bulk crystal in our DFT code, 2 runs (2 atoms): 5 s each on 16 vCPUs (AMD EPYC).", "HSE06 band edges of a bulk crystal in our DFT code (2 atoms): 7 s on 16 vCPUs (AMD EPYC)."]}